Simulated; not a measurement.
{"formula": "K2CuPt2O6", "space_group": "C2/m", "property": "band gap and magnetic moments under pressure", "method": {"name": "r²SCAN, from cells of slightly less and more volume with the shape and atoms relaxed, at 0 K", "program": "dft", "known_error": "In our tests of r²SCAN on nine mostly stiff crystals without moments, the gap's dE/d ln V was on average 1.0 eV from the measured one and its dE/dP 7 meV per GPa, though a soft crystal's error per GPa can be many times that, and those tests say nothing of a magnet's slopes."}, "notes": ["The slopes leave out spin–orbit coupling, which can change them.", "The remaining notes are on the crystal's structure and ground state.", "r²SCAN can choose the wrong magnetic order, or give one to a crystal that really has none."], "caution": "Some of these results are doubtful; see the notes after them.", "structure": {"cell": {"a": 5.311, "b": 9.578, "c": 6.242, "beta": 105.88}, "sites": [["K", "4g", 0, 0.1594, 0], ["Cu", "2c", 0, 0, 0.5], ["Pt", "4h", 0, 0.3341, 0.5], ["O", "4i", 0.2768, 0, 0.3424], ["O", "8j", 0.2237, 0.1771, 0.6692]], "relaxed_in": "r²SCAN", "starting_structure": "a calculated one from the Alexandria database"}, "values": {"gap_slope_with_pressure_meV_per_GPa": null, "gap_slope_with_log_volume_eV": null, "least_direct_gap_slope_with_log_volume_eV": null, "log_moment_slope_with_log_volume": null, "hydrostatic_bulk_modulus_GPa": null}, "ground_state": {"method": "r²SCAN", "program": "dft", "energy_above_hull_meV_per_atom": 0, "band_gap_eV": 0.94, "band_gap_with_spin_orbit_eV": 0.93, "magnetic_order": "antiferromagnetic", "kind_of_order_is_decided_in_this_method": false}, "notes_on_the_results": {"notes": ["Under pressure the cell has a strain that costs next to nothing, so no slope is given.", "Its elastic constants didn't settle whether the structure is mechanically stable, and these results are for it with its symmetry kept.", "The remaining notes are on the crystal's structure and ground state.", "The magnetic order is undecided, since the lowest states are too close to rank with confidence.", "The gap depends on the order: in r²SCAN and on the same k-points, another state, with a net moment of 1.0 μB per formula unit, has a gap that is 0.11 eV narrower.", "Without a U, the gap in r²SCAN of a compound with moments on an open d shell can be several times too narrow."]}, "run_times": {"this_property": ["r²SCAN relaxation in a fixed cell, 7 runs (22 atoms, 144 k-points, spin-polarised): from 53 s (4 steps) to 2.5 min (5 steps) on 16 vCPUs (Intel Xeon), summing to 11 min."]}}